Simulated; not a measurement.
{"formula": "RbTlCu2Cl4", "space_group": "I222", "property": "refractive index and optical absorption", "method": {"name": "r²SCAN with spin–orbit coupling, by independent particles, with the shift that would give HSE06's gap without the coupling, and without excitons, local fields or phonons", "program": "dft", "known_error": "In our tests it missed 15 measured gaps of compounds of Tl, Pb or Bi by 0.4 eV on average, mostly too low, and eight refractive indices were 4% too high."}, "notes": ["Each transition is smeared by 0.1 eV, which limits how well an onset is placed.", "In our tests on five halides of Tl or Pb, HSE06's gap with the coupling was 0.4 to 1.0 eV narrower than the measured one.", "The remaining notes are on the crystal's structure and ground state.", "r²SCAN binds monovalent Cu in halides too weakly against divalent Cu and the metal, by 0.3 to 0.5 eV for each Cu atom in our tests against measurement. So it makes the real CuCl, CuBr and CuI unstable, and halides with less Cu too stable.", "r²SCAN+rVV10 puts Cu's and Ag's filled d levels too high, so such a compound's gap is typically 1 to 2 eV too narrow, and can close.", "With spin–orbit coupling a gap in r²SCAN+rVV10 is usually too narrow, so it needn't be nearer the real one than the gap without."], "values": {"refractive_index_at_long_wavelengths": 1.89, "electronic_permittivity": 3.59, "refractive_index_at_589_nm": 1.95, "refractive_index_at_589_nm_by_polarisation": {"along a": 1.96, "along b": 1.94, "along c": 1.96}, "birefringence_at_long_wavelengths": 0.018, "birefringence_at_589_nm": 0.02, "abbe_number": 21, "onset_of_direct_absorption_at_1_per_μm_eV": 3.92, "onset_above_band_gap_eV": 0.43, "onset_of_direct_absorption_at_10_per_μm_eV": 4.22, "direct_absorption_at_589_nm_per_μm": 0, "efficiency_of_an_ideal_solar_cell_0.5_μm_thick_by_direct_absorption_percent": 0.4}, "structure": {"cell": {"a": 7.411, "b": 7.558, "c": 7.564}, "sites": [["Rb", "2a", 0, 0, 0], ["Tl", "2c", 0, 0, 0.5], ["Cu", "4j", 0, 0.5, 0.1831], ["Cl", "8k", 0.1996, 0.3037, 0.7742]], "relaxed_in": "r²SCAN+rVV10", "starting_structure": "a calculated one from the Alexandria database"}, "ground_state": {"method": "r²SCAN+rVV10", "program": "dft", "energy_above_hull_meV_per_atom": 39, "magnetic_order": "none"}, "notes_on_the_results": {"notes": ["Every transition is moved up by 1.06 eV, which without the coupling would make the least direct gap 4.25 eV, as in HSE06. The coupling narrows r²SCAN's least direct gap by 0.77 eV, to 2.42 eV, which the shift makes 3.49 eV. The band gap is taken as 3.49 eV too, since the change in r²SCAN's would leave the one in HSE06 at 3.61 eV, above that direct gap.", "Direct absorption that is under 1 per μm, but can still matter in a thick piece, begins at the least direct gap of 3.49 eV.", "Some polarisation reaches 1 per μm at 3.85 eV, and at 4.05 eV all of them do, a spread of 0.20 eV. By axis, it is first reached at 4.05 eV along a, 3.93 eV along b and 3.85 eV along c.", "Up to 10 eV, the mean ε₂, smoothed by 0.1 eV, has peaks of 2.8 at 4.8 eV, 3.3 at 6.2 eV and 4.0 at 7.5 eV.", "Without the coupling, by the same functional and shift, absorption would reach 1 per μm at 4.25 eV, which is 0.24 eV above its band gap of 4.01 eV; the index at 589 nm would be 1.94; the Abbe number would be 22.1; a film's efficiency would be 0.0%."]}, "run_times": {"this_property": ["r²SCAN single point, 2 runs (8 atoms): 8 s (45 k-points) and 18 s (192 k-points) on 4 vCPUs (Intel Xeon).", "r²SCAN single point with band energies, 3 runs (8 atoms, 45 k-points): from 9 s (bands at 15 k-points) to 16 s (bands at 51 k-points) on 4 vCPUs, summing to 36 s.", "HSE06 single point with band energies (8 atoms, 45 k-points, bands at 7 k-points): 25 s on 16 vCPUs (AMD EPYC).", "r²SCAN+SOC single point with band energies (8 atoms, 45 k-points, with a search for the band edges over many further k-points): 12 s on 16 vCPUs (AMD EPYC).", "r²SCAN+SOC single point with independent-particle optics (8 atoms, 4×4×4 k-mesh, 16×16×16 k-mesh for the optics, 166 bands): 8.2 min on 16 vCPUs (AMD EPYC).", "r²SCAN single point with independent-particle optics (8 atoms, 4×4×4 k-mesh, 16×16×16 k-mesh for the optics, 83 bands): 87 s on 16 vCPUs (AMD EPYC).", "r²SCAN single point with independent-particle optics (8 atoms, 72 k-points, 36-point k-mesh for the optics, 83 bands, k·p interpolation between the k-points): 45 s on 4 vCPUs (AMD EPYC).", "Together these used 2.8 vCPU-hours."]}}